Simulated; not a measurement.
{"formula": "Ba2Lu2O5", "space_group": "Ima2", "property": "piezoelectric response", "method": {"name": "r²SCAN, from the Berry phases and stresses of strained cells, the Born charges and the vibrations at Γ, at 0 K", "program": "dft", "known_error": "In our tests of r²SCAN on three crystals like wurtzite, d₃₃ was 2 to 20% from the measured one, and a soft crystal's coefficients, or those whose electrons' and atoms' parts largely cancel, can be much further off."}, "notes": ["The coefficients are the independent ones of one domain, in Voigt's notation, with x along a and y in the plane of a and b. e is for a held strain, and d for a free crystal.", "The remaining notes are on the crystal's structure and ground state.", "The gap in r²SCAN is typically 20 to 30% too narrow, by our tests."], "caution": "The crystal's structure or ground state is in some doubt; see the notes after the results.", "structure": {"cell": {"a": 16.55, "b": 6.312, "c": 6.132}, "sites": [["Ba", "8c", 0.1071, 0.0222, 0], ["Lu", "4a", 0, 0, 0.4933], ["Lu", "4b", 0.25, 0.5691, 0.0316], ["O", "4b", 0.25, 0.6412, 0.3651], ["O", "8c", 0.0113, 0.7456, 0.2461], ["O", "8c", 0.1373, 0.0642, 0.4721]], "relaxed_in": "r²SCAN", "starting_structure": "a calculated one from the Open Quantum Materials Database"}, "values": {"largest_longitudinal_e_C_per_m2": 0.46, "largest_longitudinal_d_pC_per_N": 4.2, "largest_shear_d_pC_per_N": 9.7, "size_of_hydrostatic_d_pC_per_N": 3.2, "largest_longitudinal_g_mV_m_per_N": 33.2, "largest_thickness_coupling_k2_percent": 1.1, "largest_shear_thickness_coupling_k2_percent": 2.5, "largest_clamped_film_e31f_C_per_m2": 0.89, "largest_harvesting_figure_GPa": 4.4, "e_C_per_m2": {"e15": -0.22, "e24": -0.07, "e31": -0.83, "e32": -0.25, "e33": 0.13}, "d_pC_per_N": {"d15": -4.6, "d24": -1.3, "d31": -7.7, "d32": 0.8, "d33": 3.6}, "elastic_constants_GPa": {"C11": 148, "C12": 78.6, "C13": 65.2, "C22": 167, "C23": 60.0, "C33": 162, "C44": 51.5, "C55": 46.9, "C66": 49.2}}, "ground_state": {"method": "r²SCAN", "program": "dft", "energy_above_hull_meV_per_atom": 36, "magnetic_order": "none"}, "notes_on_the_results": {"notes": ["The longitudinal e is largest in size along (x, y, z) = (0.84, 0.00, 0.55), at −0.46 C/m². Of that, +0.14 comes from the electrons with the atoms held, and −0.60 from the atoms' shifts.", "A plate's most nearly longitudinal thickness vibration has a coupling k² of up to 1.1%, with the plate's normal along (x, y, z) = (0.86, 0.00, 0.51). Along it, the static permittivity with the cell held is 14.1, and the stiffness against stretching is 153 GPa. A shear thickness vibration's k² is up to 2.5%, with the normal along (x, y, z) = (0.56, 0.00, 0.83). Its motion is along (x, y, z) = (0.84, 0.00, −0.55), with an e of 0.42 C/m² in size and a stiffness at zero field of 45.1 GPa. The static permittivity along that normal is 17.5.", "In a film that its substrate holds in the plane, the transverse coefficient e₃₁,f, which is the charge on its faces for a stretch in the plane, is up to 0.89 C/m² in size, with the film's normal along c. With that normal, e₃₁,f is −0.89 C/m² for a stretch along (x, y, z) = (1.00, 0.00, 0.00), against −0.30 for one across that. Of the −0.89, +0.25 comes from the electrons with the atoms held, and −1.14 from the atoms' shifts. The harvesting figure e₃₁,f²/ε is up to 4.4 GPa, with the normal along c, where the film's relative permittivity is 20.0.", "In size, the largest longitudinal d is 4.2 pC/N, along (x, y, z) = (0.86, 0.00, 0.51). The largest voltage coefficient g of a plate with electrodes on its faces, which is d over the free crystal's permittivity, both along its normal, is 33.2 mV m/N, along (x, y, z) = (0.89, 0.00, 0.46). The largest shear coefficient of any cut is 9.7 pC/N in size, with the field along (x, y, z) = (0.53, 0.00, 0.85), and the shear in a plane that contains the field. The hydrostatic coefficient, which is the polarisation that an equal pressure on all sides gives, is 3.2 pC/N in size. For a field along the polar axis, in whichever sense gives the larger result, the least of the three principal strain coefficients is −3.6 pC/N.", "The remaining notes are on the crystal's structure and ground state.", "Another structure of this formula, one built by analogy in space group Pbam, lies 6 meV per atom below the crystal."]}, "run_times": {"this_property": ["r²SCAN DFPT Γ-point phonons, permittivity and Born charges with their ground state (18 atoms, 72 k-points, further k-points of its own for the field's response): 98 s on 16 vCPUs (AMD EPYC).", "r²SCAN single point with Berry-phase polarisation, 7 runs (18 atoms, 4×4×4 k-mesh): 74 s to 2.5 min each on 4 vCPUs (AMD EPYC), summing to 11 min.", "Together these used 70 vCPU-minutes."]}}